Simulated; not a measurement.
{"formula": "Sc3AuAl3Ge2", "space_group": "P-62m", "property": "Mössbauer parameters", "of": {"nucleus": "197Au"}, "method": {"name": "r²SCAN", "program": "dft", "known_error": "Those of linear gold(I) were 11 to 38% too small, and those of square-planar gold(III) up to 1.9 mm/s off, most of all where the measured one is near zero."}, "notes": ["Spin–orbit coupling is left out, which can move the gradients at and beside Au. In our tests it moved some heavy elements' by next to nothing, and Bi's in Bi₂Se₃ by over half.", "The line was fitted to shifts from −1.47 to +2.45 mm/s, so one outside that range may be further off."], "values": {"sites": {"Au": {"isomer_shift_mm_per_s": null, "quadrupole_splitting_mm_per_s": -0.81, "Vzz_1e21_V_per_m2": -7.62, "asymmetry": 0, "Vzz_axis": "along c"}}}, "structure": {"cell": {"a": 6.753, "c": 4.073}, "sites": [["Sc", "3f", 0.4165, 0, 0], ["Au", "1a", 0, 0, 0], ["Al", "3g", 0.7562, 0, 0.5], ["Ge", "2d", "1/3", "2/3", 0.5]], "relaxed_in": "r²SCAN", "starting_structure": "a calculated one from the Open Quantum Materials Database"}, "ground_state": {"method": "r²SCAN", "program": "dft", "energy_above_hull_meV_per_atom": 0, "magnetic_order": "none"}, "notes_on_the_results": {"notes": ["The parameters are for atoms at rest. Velocities are for the γ ray of 77.3 keV. The splitting has the sign of eQVzz, for the ground level's tabulated quadrupole moment Q of +547 mb (Stone, IAEA, INDC(NDS)-0833, 2021).", "At Au the isomer shift comes out as +5.13 mm/s.", "By Löwdin's projections in the DFT code, Au's d orbitals hold 9.50 electrons, and dxy + dx²−y² − (dxz + dyz)/2 − dz² is +0.04, with z along the axis of Vzz. These counts move charge from anions to cations, so they compare only between sites with like neighbours, and to about 0.03 electron. A positive imbalance makes Vzz more positive, but uneven p orbitals, which aren't counted, often outweigh it.", "The isomer shift is against a source in Pt, from the density at the nucleus by a straight line that is fitted to the measured shifts of 12 sites. It misses those by nearly a fifth of their range, so the shift isn't given as a value."]}, "run_times": {"this_property": ["r²SCAN single point with electric field gradients (9 atoms, 2,880 k-points): 79 s on 4 vCPUs (Intel Xeon).", "r²SCAN single point with electric field gradients on a coarser k-mesh as a check (9 atoms, 1,600 k-points): 37 s on 4 vCPUs (Intel Xeon).", "r²SCAN single point (9 atoms, 768 k-points): 24 s on 4 vCPUs (AMD EPYC).", "Together these used 9.3 vCPU-minutes."]}}